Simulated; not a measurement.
{"formula": "Tl3Mg2ZnF9", "space_group": "P-3m1", "property": "relaxed structure and formation energy", "method": {"name": "r²SCAN", "program": "our DFT code", "known_error": "On oxides and halides in our tests, it missed measured formation enthalpies by 0.07 eV per atom and volumes by 1% on average. Its competing phases and elements may have used any of our builds. Put on one zero, their energies agreed within 0.13 meV per atom in nine of ten, but about one magnetic run in fifty ended in another state."}, "notes": ["A learned potential took the relaxation's first steps, and DFT finished it. No distortion of lower symmetry was looked for, except any that an order of spins or orbitals brings, so the crystal may be unstable against one.", "The values with spin–orbit coupling rest on a further run, with no atom moved. All the others leave it out. In our tests on six compounds, our DFT code and VASP differed by 0.01 eV per atom on average in the coupling's effect on the formation energy.", "The hull is built from a list of measured and predicted phases of these elements, in the same method. Most of those were relaxed by a learned potential and then loosely by DFT, which in a few left the potential's cell as it was.", "Without spin–orbit coupling, which lowers free atoms of Tl, Pb, Bi and Po, the cohesive energy is too high.", "A label such as Tl1 counts that element's sites, in the structure's order.", "The formation energy is relative to hcp Tl, hcp Mg, hcp Zn and F₂ molecules.", "Our list of phases has no other structure of this formula, so none was compared.", "Without spin–orbit coupling, the gap in r²SCAN of a halide of Tl or Pb is typically about 10% too narrow.", "With spin–orbit coupling a gap in r²SCAN is usually too narrow, so it needn't be nearer the real one than the gap without."], "values": {"formation_energy_eV_per_atom": -2.828, "energy_above_hull_meV_per_atom": 1, "cohesive_energy_eV_per_atom": 4.1, "band_gap_eV": 4.51, "gap_is_direct": false, "least_direct_gap_eV": 4.58, "density_g_per_cm3": 7.25, "volume_Å3_per_atom": 13.72, "magnetic_order": "none", "formation_energy_with_spin_orbit_eV_per_atom": -2.789, "band_gap_with_spin_orbit_eV": 4.31, "least_direct_gap_with_spin_orbit_eV": 4.38, "dimensions_of_bonding": 3, "is_polar": false, "nearest_neighbours_Å": {"Mg–F": 2.03, "Zn–F": 2.07, "Tl–F": 2.88}, "neighbours": {"Tl1": "12 F at 2.89 Å [TlF₁₂ cuboctahedron]", "Tl2": "12 F (3 at 2.88, 6 at 2.89 and 3 at 2.91 Å) [TlF₁₂ cuboctahedron]", "Mg": "6 F (3 at 2.03 and 3 at 2.04 Å) [MgF₆ octahedron]", "Zn": "6 F at 2.07 Å [ZnF₆ octahedron]", "F1": "2 Mg at 2.03 Å (180° apart) and 4 Tl (2 at 2.89 and 2 at 2.91 Å)", "F2": "1 Mg at 2.04 Å, 1 Zn at 2.07 Å and 4 Tl (1 at 2.88 and 3 at 2.89 Å)"}, "shortest_distances_of_other_pairs_Å": {"Tl–Mg": 3.54, "Tl–Zn": 3.54}, "lowest_mixture_of_other_formulas": [{"formula": "TlMgF3", "space_group": "Pm-3m", "share_of_atoms": 0.667, "formation_energy_eV_per_atom": -3.069, "structure_is_from": "the Materials Project"}, {"formula": "TlZnF3", "space_group": "Pm-3m", "share_of_atoms": 0.333, "formation_energy_eV_per_atom": -2.348, "structure_is_from": "the Materials Project"}], "energy_above_that_mixture_meV_per_atom": 1}, "structure": {"cell": {"a": 5.788, "c": 7.091}, "sites": [["Tl", "1a", 0, 0, 0], ["Tl", "2d", "1/3", "2/3", 0.3365], ["Mg", "2d", "1/3", "2/3", 0.8371], ["Zn", "1b", 0, 0, 0.5], ["F", "3e", 0.5, 0, 0], ["F", "6i", 0.1684, 0.8316, 0.6692]], "relaxed_in": "r²SCAN", "before_relaxation": {"source": "a calculated one from the Alexandria database", "space_group": "P-3m1", "cell": {"a": 5.884, "c": 7.21}, "sites": [["Tl", "1a", 0, 0, 0], ["Tl", "2d", "1/3", "2/3", 0.3367], ["Mg", "2d", "1/3", "2/3", 0.8378], ["Zn", "1b", 0, 0, 0.5], ["F", "3e", 0.5, 0, 0], ["F", "6i", 0.1686, 0.8314, 0.6699]]}}, "notes_on_the_results": {"notes": ["Through its 12 F, Tl1 shares faces with 6 Tl, 6 Mg and 2 Zn, and corners with 12 Tl. Through its 12 F, Tl2 shares faces with 6 Tl, 5 Mg and 3 Zn, and corners with 12 Tl. Through its 6 F, Mg shares faces with 8 Tl, and corners with 3 Mg (Mg–F–Mg 180°) and 3 Zn. Through its 6 F, Zn shares faces with 8 Tl, and corners with 6 Mg.", "No moments survive from a start with parallel spins.", "The band gap is indirect, from M to L. The least direct gap lies at L."]}, "run_times": {"relaxation_and_ground_state": ["The learned potential PET-MAD, first guess at the structure, which DFT may not use (15 atoms): 11 s on 4 vCPUs (Intel Xeon).", "Our DFT code, r²SCAN single point, 2 runs (15 atoms): 8 s (36 k-points) and 13 s (4×4×4 k-mesh, spin-polarised) on 4 vCPUs (Intel Xeon).", "Our DFT code, r²SCAN relaxation (15 atoms, 4×4×4 k-mesh, 5 steps): 30 s on 4 vCPUs (Intel Xeon).", "Our DFT code, r²SCAN relaxation (15 atoms, 243 k-points, 2 steps): 13 s on 16 vCPUs (Intel Xeon).", "Our DFT code, r²SCAN single point with band energies, 2 runs (15 atoms, 4×4×4 k-mesh): 13 s (bands at 12 k-points) and 22 s (bands at 40 k-points) on 4 vCPUs (Intel Xeon).", "Our DFT code, r²SCAN+SOC single point with band energies, 2 runs (15 atoms, 36 k-points): 8 s (bands at 9 k-points) and 10 s (with a search for the band edges over many further k-points) on 16 vCPUs (Intel Xeon).", "Together these used 15 vCPU-minutes."]}}